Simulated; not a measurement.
{"formula": "ZnBeTe2", "space_group": "I-42d", "property": "infrared spectrum", "method": {"name": "r²SCAN+rVV10, from the harmonic vibrations at Γ and the Born charges, with the response to a field in r²SCAN", "program": "dft", "known_error": "In our tests of r²SCAN on 200 measured infrared and Raman lines of 41 crystals, half of the frequencies were within 1.6% and nine in ten within 7%, soft ones worst, but no intensity was compared with a measurement."}, "notes": ["By symmetry, the optical modes are A1 + 3B1, seen in Raman spectra alone; 3B2 + 6E, seen in both Raman and infrared spectra; and 2A2, seen in neither.", "Only a few kinds of bond are examined in naming a mode's motion, so it may also stretch others.", "The lines are at their harmonic, transverse frequencies. Stability away from Γ wasn't calculated. Intensities are areas, averaged over directions and for a mole of the formula as it's written. A relative one has the largest as 100, and is null where symmetry forbids the line. Brackets give the direction of the field that is absorbed. Only the main shares of the kinetic energy are given.", "The values leave out spin–orbit coupling.", "The remaining notes are on the crystal's structure and ground state.", "The gap in r²SCAN+rVV10 is typically 20 to 30% too narrow, by our tests.", "With spin–orbit coupling a gap in r²SCAN+rVV10 is usually too narrow, so it needn't be nearer the real one than the gap without."], "structure": {"cell": {"a": 5.872, "c": 11.636}, "sites": [["Zn", "4a", 0, 0, 0], ["Be", "4b", 0, 0, 0.5], ["Te", "8d", 0.276, 0.25, 0.125]], "relaxed_in": "r²SCAN+rVV10", "starting_structure": "a calculated one from the Alexandria database"}, "values": {"infrared_active_lines": 9, "strongest_line_cm-1": 446, "its_intensity_km_per_mol": 491, "total_intensity_km_per_mol": 1040, "highest_polar_longitudinal_frequency_cm-1": 465, "lines": [{"frequency_cm-1": 69, "symmetry": "E (⊥ c)", "relative_intensity": 0, "raman_active": true, "kinetic_energy": "Te 62%, Zn 37%"}, {"frequency_cm-1": 94, "symmetry": "B1", "relative_intensity": null, "raman_active": true, "kinetic_energy": "Te 55%, Zn 43%"}, {"frequency_cm-1": 96, "symmetry": "B2 (∥ c)", "relative_intensity": 2, "raman_active": true, "kinetic_energy": "Te 65%, Zn 31%"}, {"frequency_cm-1": 104, "symmetry": "E (⊥ c)", "relative_intensity": 2, "raman_active": true, "kinetic_energy": "Te 87%"}, {"frequency_cm-1": 137, "symmetry": "A1", "relative_intensity": null, "raman_active": true, "kinetic_energy": "Te 100%"}, {"frequency_cm-1": 138, "symmetry": "A2", "relative_intensity": null, "raman_active": false, "kinetic_energy": "Te 100%"}, {"frequency_cm-1": 153, "symmetry": "A2", "relative_intensity": null, "raman_active": false, "kinetic_energy": "Te 100%"}, {"frequency_cm-1": 182, "symmetry": "E (⊥ c)", "relative_intensity": 16, "raman_active": true, "kinetic_energy": "Zn 73%, Te 27%"}, {"frequency_cm-1": 185, "symmetry": "B2 (∥ c)", "relative_intensity": 10, "raman_active": true, "kinetic_energy": "Te 51%, Zn 49%"}, {"frequency_cm-1": 185, "symmetry": "E (⊥ c)", "relative_intensity": 13, "raman_active": true, "kinetic_energy": "Zn 60%, Te 40%"}, {"frequency_cm-1": 189, "symmetry": "B1", "relative_intensity": null, "raman_active": true, "kinetic_energy": "Zn 56%, Te 44%"}, {"frequency_cm-1": 417, "symmetry": "E (⊥ c)", "relative_intensity": 7, "raman_active": true, "kinetic_energy": "Be 96%", "motion": "stretches Be–Te"}, {"frequency_cm-1": 431, "symmetry": "B2 (∥ c)", "relative_intensity": 63, "raman_active": true, "kinetic_energy": "Be 94%", "motion": "stretches Be–Te"}, {"frequency_cm-1": 446, "symmetry": "E (⊥ c)", "relative_intensity": 100, "raman_active": true, "kinetic_energy": "Be 97%", "motion": "stretches Be–Te"}, {"frequency_cm-1": 473, "symmetry": "B1", "relative_intensity": null, "raman_active": true, "kinetic_energy": "Be 98%", "motion": "stretches Be–Te"}]}, "ground_state": {"method": "r²SCAN+rVV10", "program": "dft", "energy_above_hull_meV_per_atom": 6, "magnetic_order": "none"}, "notes_on_the_results": {"notes": ["The Born charges, as means over directions and each element's atoms, are 1.94 for Zn, 1.50 for Be and −1.72 for Te."]}, "run_times": {"this_property": ["r²SCAN+rVV10 finite-difference Γ-point phonons with their ground state (8 atoms, 75 k-points): 35 s on 16 vCPUs (AMD EPYC).", "r²SCAN DFPT permittivity and Born charges with their ground state (8 atoms, 75 k-points, 7×7×7 k-mesh for the density and further k-points of its own for the field's response): 83 s on 4 vCPUs (AMD EPYC).", "Together these used 15 vCPU-minutes."]}}